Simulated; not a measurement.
{"formula": "MgZn3Se4", "space_group": "P-43m", "property": "a dopant's or impurity's charge states, levels and formation energy", "of": {"defect": "interstitial Pt"}, "series": ["Guests between the atoms in MgZn3Se4 (P-43m)", "Pt between the atoms in different crystals"], "results": {"r²SCAN": {"method": {"name": "r²SCAN supercell at one k-point, searched from several starting structures in PBEsol, corrected for its size, and set against HSE06's band edges, with the energies of the states that are stable or nearly so from a larger supercell of 96 atoms", "program": "VASP 6.6.1 for the supercells and the alignment of the band edges, and our DFT code for the host's permittivities, gap in HSE06 and competing phases, with our own scripts for the search, the relaxations and the size correction", "known_error": "As it's run here, against 10 measured levels of interstitials (all in Si or Ge), this method was 0.08 eV off on average, or 7% of the gap (18% at worst), where guessing mid-gap is 27% off. Any that it didn't find in the gap (2) count as at its edge. That passed our mark. As it's run here, against 33 measured levels of 4d and 5d metals on a site (21 in Si or Ge), this method was 0.18 eV off on average, or 14% of the gap (35% at worst), and mostly too high, where guessing mid-gap is 26% off. Any that it didn't find in the gap (5) count as at its edge. That passed our mark. The tests of the method as it's run here weren't blind: the calculation, and our rules for which values count, were refined after results on those cases had been seen, though nothing was fitted to them. Formation energies were checked only for 8 interstitial 3d metals in Si, and were 0.43 eV (16%) from measured ones on average, and mostly too low.", "formation_energies": "They are VASP's, all lowered by 0.02 eV, which is our DFT code's difference from it on single points at a charge of 0, each with its own elements. That is because VASP's PAW files here are lighter."}, "values": {"host_band_gap_in_HSE06_eV": 2.64, "stable_charges": [2, 1, 0], "transition_levels": [{"charges": "+2/+1", "above_valence_band_eV": 0.33, "below_conduction_band_eV": 2.31}, {"charges": "+1/0", "above_valence_band_eV": 0.72, "below_conduction_band_eV": 1.92}], "formation_energy_with_fermi_level_at_valence_band_top_eV": {"+3": 1.49, "+2": 1.11, "+1": 1.44, "0": 2.15, "-1": 5.39, "-2": 8.3}, "formation_energy_with_fermi_level_in_mid_gap_eV": 2.15, "growth_for_these_energies": {"favours_the_defect": "most", "chemical_potentials_from_elements_at_0_K_eV": {"Pt": -0.18}, "in_equilibrium_with": ["the phases into which the crystal would decompose, in its place", "solid Pt₅Se₄ from the Materials Project", "solid PtZn from the Materials Project", "solid ZnSe from the Materials Project"]}, "unpaired_electrons": {"+2": null, "+1": 1, "0": 0}}, "bader_charges": {"method": "Bader's partition of r²SCAN's density in our DFT code, on VASP's structures and spins, in units of e. They are usually much smaller than formal charges.", "by_the_cell's_charge": {"+2": {"guest": -0.1, "nearest_neighbours": [{"element": "Mg", "count": 1, "mean_charge": 1.65, "in_the_perfect_crystal": 1.64}, {"element": "Zn", "count": 3, "mean_charge": 0.86, "in_the_perfect_crystal": 0.84}, {"element": "Se", "count": 4, "mean_charge": -0.82, "in_the_perfect_crystal": -1.04}]}, "+1": {"guest": -0.36, "nearest_neighbours": [{"element": "Mg", "count": 1, "mean_charge": 1.65, "in_the_perfect_crystal": 1.64}, {"element": "Zn", "count": 2, "mean_charge": 0.83, "in_the_perfect_crystal": 0.84}, {"element": "Se", "count": 3, "mean_charge": -0.81, "in_the_perfect_crystal": -1.04}]}, "0": {"guest": -0.54, "nearest_neighbours": [{"element": "Mg", "count": 1, "mean_charge": 1.65, "in_the_perfect_crystal": 1.64}, {"element": "Zn", "count": 2, "mean_charge": 0.82, "in_the_perfect_crystal": 0.84}, {"element": "Se", "count": 2, "mean_charge": -0.87, "in_the_perfect_crystal": -1.04}]}}}, "second_code": {"method": "Our DFT code repeated the stable states in r²SCAN as single points on VASP's structures and spins, with its own PAW files and its own energies of the elements. It then searched each for a lower electronic state, with the spin free and the atoms held. The structures, the band edges, any change in a larger supercell and any hydrogen-like estimate are taken from the first calculation, so those aren't checked.", "levels_above_valence_band": {"(+2/+1)": {"VASP_eV": 0.33, "dft_eV": 0.35, "difference_as_percent_of_the_gap": 1.1}, "(+1/0)": {"VASP_eV": 0.72, "dft_eV": 0.72, "difference_as_percent_of_the_gap": 0.2}}, "formation_energy_from_the_elements_in_mid_gap": {"VASP_eV": 1.99, "dft_eV": 1.97, "difference_as_percent": -1.0}, "search_by_charge": {"+2": "It found no state more than 0.05 eV lower.", "+1": "It found no state more than 0.05 eV lower.", "0": "It found no state more than 0.05 eV lower."}}, "g0w0": {"method": "Our DFT code ran G₀W₀ from r²SCAN, without spin–orbit coupling, on the host's own cell, with a k-mesh of 3×3×3, and on the defect's closed shells, with the supercell's 48 sites and one k-point. A closed shell's quasiparticle gives the level with the atoms held, and our own code corrects that for the cell's size, taking its charge as a point. VASP's energy of the relaxation that follows is added where an electron leaves, and subtracted where one arrives. A level that takes several electrons at once is the mean of its steps. These levels weren't converged in the cell's size or checked against measurements, and a d or f level can depend strongly on the functional from which G₀W₀ starts.", "host's_gap_eV": 3.07, "levels": {"(+2/+1)": {"r²SCAN's_level_as_percent_of_HSE06's_gap": 12, "G₀W₀'s_level_above_its_valence_band_eV": 0.54, "as_percent_of_its_gap": 18, "steps": [{"from_charge": 2, "to_charge": 1, "G₀W₀'s_level_with_the_atoms_held_eV": 1.18, "r²SCAN's_relaxation_energy_eV": 0.65, "change_in_a_larger_supercell_eV": 0.02}]}, "(+1/0)": {"r²SCAN's_level_as_percent_of_HSE06's_gap": 27, "G₀W₀'s_level_above_its_valence_band_eV": 0.9, "as_percent_of_its_gap": 29, "steps": [{"from_charge": 0, "to_charge": 1, "G₀W₀'s_level_with_the_atoms_held_eV": 0.54, "r²SCAN's_relaxation_energy_eV": 0.31, "change_in_a_larger_supercell_eV": 0.04}]}}}}, "HSE06": {"method": {"name": "HSE06 supercell at one k-point, with the atoms relaxed from where r²SCAN left them after a search in PBEsol, and corrected for its size, with r²SCAN's changes of energy in a larger supercell of 96 atoms", "program": "Our DFT code, after the semilocal runs in VASP 6.6.1, with our own scripts for the search, the relaxations and the size correction", "known_error": "As it's run here, against 9 measured levels of interstitials (all in Si or Ge), this method was 0.13 eV off on average, or 12% of the gap (28% at worst), where guessing mid-gap is 26% off. Any that it didn't find in the gap (2) count as at its edge. That missed our pass mark, since it lacked over a fifth of the levels. It gave no value for 1 more. As it's run here, against 33 measured levels of 4d and 5d metals on a site (21 in Si or Ge), this method was 0.12 eV off on average, or 10% of the gap (32% at worst), and mostly too high, where guessing mid-gap is 26% off. Any that it didn't find in the gap (6) count as at its edge. That passed our mark. The tests of the method as it's run here weren't blind: the calculation, and our rules for which values count, were refined after results on those cases had been seen, though nothing was fitted to them."}, "values": {"host_band_gap_eV": 2.64, "stable_charges": [2, 1, 0], "transition_levels": [{"charges": "+2/+1", "above_valence_band_eV": 0.43, "below_conduction_band_eV": 2.21}, {"charges": "+1/0", "above_valence_band_eV": 0.74, "below_conduction_band_eV": 1.9}]}}, "DD-RSH-CAM": {"method": {"name": "DD-RSH-CAM supercell at one k-point, with the atoms relaxed from where r²SCAN left them after a search in PBEsol, and corrected for its size, with r²SCAN's changes of energy in a larger supercell of 96 atoms", "program": "Our DFT code, after the semilocal runs in VASP 6.6.1, with our own scripts for the search, the relaxations and the size correction", "known_error": "As it's run here, against 9 measured levels of interstitials (all in Si or Ge), this method was 0.23 eV off on average, or 20% of the gap (54% at worst), and mostly too high, where guessing mid-gap is 26% off. Any that it didn't find in the gap (2) count as at its edge. That missed our pass mark, since it lacked over a fifth of the levels. It gave no value for 1 more. As it's run here, against 31 measured levels of 4d and 5d metals on a site (21 in Si or Ge), this method was 0.17 eV off on average, or 13% of the gap (32% at worst), and mostly too high, where guessing mid-gap is 25% off. Any that it didn't find in the gap (6) count as at its edge. That passed our mark. It gave no value for 2 more. The tests of the method as it's run here weren't blind: the calculation, and our rules for which values count, were refined after results on those cases had been seen, though nothing was fitted to them."}, "values": {"host_band_gap_eV": 3.37, "stable_charges": [2, 1, 0], "transition_levels": [{"charges": "+2/+1", "above_valence_band_eV": 0.8, "below_conduction_band_eV": 2.58}, {"charges": "+1/0", "above_valence_band_eV": 1.11, "below_conduction_band_eV": 2.27}]}}}, "agreement": "The functionals r²SCAN, HSE06 and DD-RSH-CAM agree that this defect can turn positive (a donor level), and that it is stable at a charge of +2, +1 and 0. A level counts here however deep it is, and needn't dope the crystal. Of the levels that can be compared, (+2/+1) differs most: r²SCAN, HSE06 and DD-RSH-CAM put it 12%, 16% and 24% of the way up their gaps, and differ by 12% of the gap. These results aren't independent: the hybrids start from r²SCAN's structures and spins, or from each other's, and try no other charge, and r²SCAN takes HSE06's band edges.", "formation_energy_from_the_elements_in_mid_gap": {"about": "The guest comes from its element at 0 K, and any atom that it replaces returns to its own, so no compound limits their chemical potentials. The Fermi level is in the middle of HSE06's gap, and each method has its own lowest charge there. The elements have r²SCAN's structures and magnetic orders in each method, but for weak moments and moves worth under 0.05 eV, and any change that r²SCAN found in a larger supercell is added in each. Unless it's noted otherwise, the r²SCAN and rev-vdW-DF2 values are VASP's, shifted by our DFT code's difference from it on single points in r²SCAN. The HSE06 value comes from the same code and supercells as its levels, with no dispersion forces. The rev-vdW-DF2 value comes from single points in VASP on r²SCAN's structures and spins, at each charge within 0.5 eV of the lowest in r²SCAN. HSE06's and rev-vdW-DF2's formation energies haven't been checked against measurements. HSE06's value rests on elemental Pt, and a hybrid is poorly suited to a metal with partly filled d bands.", "r²SCAN": {"program": "VASP, shifted towards our DFT code", "charge": 0, "energy_eV": 1.97}, "HSE06": {"program": "our DFT code", "charge": 0, "energy_eV": 1.77, "by_charge_with_fermi_level_at_valence_band_top_eV": {"+2": 0.6, "+1": 1.03, "0": 1.77}}, "rev-vdW-DF2": {"program": "VASP, shifted towards our DFT code", "charge": 0, "energy_eV": 2.08}, "agreement": {"on_the_sign": "they agree", "spread_eV": 0.31, "spread_as_percent_of_the_mean_size": 16}}, "explaining_quantities": {"about": "These are for the first supercell, and the charges that came out stable, except those whose energy is only an estimate. Each functional relaxes from the last one's structure, and stops once it's predicted to gain under 8 meV more (16 in r²SCAN, after its first step), so distances may be a few hundredths of an Å off its own minimum, or still the last one's. One k-point can split bonds that should be equal, by as much as 6% for a soft centre in a narrow gap, and so a splitting of that size doesn't show a real distortion. A guest's move off its site may be false too. Orbitals are Kohn–Sham ones at the supercell's one k-point, which misses the band edges, and count from that functional's own valence-band top with no correction for the cell's charge, so they aren't transition levels. The nearest atoms needn't all be bonded.", "host_band_edges_on_r²SCAN's_structure_with_the_mean_potentials_aligned": {"r²SCAN": {"valence_band_top_eV": 0.0, "conduction_band_bottom_eV": 2.12}, "HSE06": {"valence_band_top_eV": -0.35, "conduction_band_bottom_eV": 2.29}}, "host_static_permittivity_in_r²SCAN_principal_values": [8.8, 8.8, 8.8], "r²SCAN": {"moments_and_shares": "within VASP's atomic spheres", "by_charge": {"+2": {"is_settled": false, "nearest_atoms_Å": {"Se": [2.6, 2.62, 2.64, 2.65, 3.2], "Zn": [2.68, 2.7, 2.71], "Mg": [2.72]}, "largest_move_of_a_host_atom_Å": 0.45, "the_cell's_moment_μB": 0, "highest_filled_orbital": {"eV": -0.14, "percent_on_the_guest": 38}, "lowest_empty_orbital": {"eV": 0.88, "percent_on_the_guest": 47}}, "+1": {"nearest_atoms_Å": {"Se": [2.36, 2.59, 2.59], "Zn": [2.53, 2.53], "Mg": [2.87]}, "largest_move_of_a_host_atom_Å": 0.36, "the_cell's_moment_μB": 1, "moment_on_the_guest_μB": 0.37, "highest_filled_orbital": {"eV": 0.06, "percent_on_the_guest": 36}, "lowest_empty_orbital": {"eV": 0.75, "percent_on_the_guest": 46}}, "0": {"nearest_atoms_Å": {"Zn": [2.35, 2.77], "Se": [2.43, 2.44], "Mg": [2.88]}, "largest_move_of_a_host_atom_Å": 0.5, "the_cell's_moment_μB": 0, "highest_filled_orbital": {"eV": 0.51, "percent_on_the_guest": 49}, "lowest_empty_orbital": {"eV": 3.33, "percent_on_the_guest": 16}}}}, "HSE06": {"moments_and_shares": "Hirshfeld's and Voronoi's, in our DFT code", "by_charge": {"+2": {"nearest_atoms_Å": {"Se": [2.57, 2.59, 2.61, 2.62, 3.19], "Zn": [2.7, 2.72, 2.73], "Mg": [2.74]}, "largest_move_of_a_host_atom_Å": 0.45, "the_cell's_moment_μB": 0, "highest_filled_orbital": {"eV": -0.21, "percent_on_the_guest": 22}, "lowest_empty_orbital": {"eV": 1.62, "percent_on_the_guest": 35}}, "+1": {"nearest_atoms_Å": {"Se": [2.33, 2.56, 2.56], "Zn": [2.54, 2.55], "Mg": [2.89]}, "largest_move_of_a_host_atom_Å": 0.34, "the_cell's_moment_μB": 1, "moment_on_the_guest_μB": 0.38, "highest_filled_orbital": {"eV": 0.08, "percent_on_the_guest": 23}, "lowest_empty_orbital": {"eV": 1.45, "percent_on_the_guest": 34}}, "0": {"nearest_atoms_Å": {"Zn": [2.37, 2.81], "Se": [2.4, 2.41], "Mg": [2.89]}, "largest_move_of_a_host_atom_Å": 0.5, "the_cell's_moment_μB": 0, "highest_filled_orbital": {"eV": 0.49, "percent_on_the_guest": 32}, "lowest_empty_orbital": {"eV": 3.95, "percent_on_the_guest": 11}}}}, "DD-RSH-CAM": {"moments_and_shares": "Hirshfeld's and Voronoi's, in our DFT code", "by_charge": {"+2": {"nearest_atoms_Å": {"Se": [2.56, 2.58, 2.59, 2.6, 3.2], "Zn": [2.71, 2.74, 2.75], "Mg": [2.74]}, "largest_move_of_a_host_atom_Å": 0.45, "the_cell's_moment_μB": 0, "highest_filled_orbital": {"eV": -0.25, "percent_on_the_guest": 17}, "lowest_empty_orbital": {"eV": 2.26, "percent_on_the_guest": 35}}, "+1": {"nearest_atoms_Å": {"Se": [2.34, 2.56, 2.56], "Zn": [2.55, 2.56], "Mg": [2.9]}, "largest_move_of_a_host_atom_Å": 0.33, "the_cell's_moment_μB": 1, "moment_on_the_guest_μB": 0.43, "highest_filled_orbital": {"eV": -0.02, "percent_on_the_guest": 19}, "lowest_empty_orbital": {"eV": 2.11, "percent_on_the_guest": 36}}, "0": {"nearest_atoms_Å": {"Zn": [2.36, 2.84], "Se": [2.4, 2.42], "Mg": [2.89]}, "largest_move_of_a_host_atom_Å": 0.47, "the_cell's_moment_μB": 0, "highest_filled_orbital": {"eV": 0.46, "percent_on_the_guest": 29}, "lowest_empty_orbital": {"eV": 4.67, "percent_on_the_guest": 11}}}}}, "structure": {"host": {"relaxed_in": "r²SCAN", "relaxed_by": "our DFT code", "cell": {"a": 5.738}, "sites": [["Mg", "1a", 0, 0, 0], ["Zn", "3c", 0, 0.5, 0.5], ["Se", "4e", 0.2562, 0.2562, 0.2562]], "starting_structure": "an ordered model of a disordered alloy, made by putting other elements into a structure from the Materials Project or the Crystallography Open Database and relaxing it with the learned potential PET-OMat"}, "defect_in_r²SCAN": {"supercell_vectors_Å": [[-5.738, -5.738, 5.738], [-5.738, 5.738, 5.738], [-5.738, 0.0, -11.475]], "the_16_nearest_atoms_from_the_guest_by_charge_Å": {"+2, not settled": [["Se", 0.07, 0.02, 2.6], ["Se", 0.0, 2.62, 0.02], ["Se", -0.07, 0.02, -2.64], ["Se", 0.01, -2.65, 0.03], ["Zn", -1.77, -1.42, 1.43], ["Zn", -1.82, 1.42, -1.4], ["Zn", 1.89, 1.39, 1.35], ["Mg", 1.78, -1.44, -1.47], ["Se", -3.2, 0.02, 0.07], ["Se", 3.31, 0.01, -0.07], ["Zn", -1.36, 1.44, 4.18], ["Zn", 1.46, 1.43, -4.16], ["Zn", -1.51, -4.21, -1.38], ["Mg", 1.44, 4.26, -1.42], ["Mg", 1.59, -1.42, 4.21], ["Zn", -1.53, -1.47, -4.22]], "+1": [["Se", -1.98, 0.9, 0.91], ["Zn", -0.15, -0.71, 2.42], ["Zn", -0.18, 2.42, -0.71], ["Se", 1.19, -2.17, 0.74], ["Se", 1.18, 0.76, -2.18], ["Mg", 2.74, -0.61, -0.62], ["Mg", -3.16, -0.7, -0.69], ["Se", -1.68, -2.14, -2.15], ["Zn", -0.31, -3.54, -0.68], ["Zn", -0.31, -0.67, -3.56], ["Se", 1.19, 0.86, 3.67], ["Se", 1.19, 3.68, 0.84], ["Zn", 2.63, 2.23, 2.22], ["Se", 4.13, 0.85, 0.86], ["Se", -1.64, -2.11, 3.68], ["Se", -1.66, 3.66, -2.13]], "0": [["Zn", 0.25, 2.33, 0.24], ["Se", -1.51, 0.28, 1.89], ["Se", 1.99, 0.23, -1.39], ["Zn", -2.56, -1.07, 0.1], ["Mg", 0.22, -1.03, -2.68], ["Se", -1.19, -2.61, -1.25], ["Mg", 0.34, -1.03, 2.96], ["Zn", 3.26, -1.09, 0.2], ["Se", 1.83, -2.55, 1.58], ["Se", -1.24, 3.42, -1.28], ["Zn", 0.3, -3.91, 0.2], ["Zn", -2.55, 1.84, -2.67], ["Se", -3.96, 0.44, -1.24], ["Se", 1.86, 3.4, 1.61], ["Se", -1.2, 0.45, -4.18], ["Zn", -2.69, 2.05, 3.1]]}}}, "notes": {"on all the methods": ["Charges from +4 to −4 were calculated, in a supercell of 48 atoms whose images lie 9.9 Å apart. There, at one mean-value k-point, away from Γ, VASP relaxed 188 defect structures with PBEsol, and then, with r²SCAN, the best at each charge that the defect held. A relaxation stops, often at its first step in the second functional, once it is predicted to gain under 4 meV more in the first or 8 meV in the second (16 after its first step), and that gain is counted. One that runs out of steps may have up to 50 meV left. The size correction (after Kumagai and Oba) uses a static permittivity of 8.8. Of the structures in PBEsol, 120 began from random places, at charges of +3, +2, +1, 0 and −1, and one of these came to no usable end. An earlier best structure at each such charge was also relaxed further in PBEsol, towards a tolerance of 0.2 meV. Where PBEsol left other forms near the best there, the lowest few were relaxed in r²SCAN too. Last, 13 in PBEsol began from the best structure of a nearby charge. That stage, with its finds carried to nearby charges, lowered the first supercell's own state by 0.22 eV at 0. Since the first supercell's size can decide between close structures, three more of them, at charges of +1 and 0, were relaxed in r²SCAN in a larger one too. No clearly lower state came of that.", "Only its likeliest places and some random ones were calculated, so a lower one may have been missed.", "A guest that takes a host atom's site, and leaves that atom between the others, can count as this defect too, but the search often misses such forms. The values aren't compared with those of the two as separate defects, which may cost less.", "Only the nearest neighbours are listed, so longer bonds may be left out.", "Every value leaves out spin–orbit coupling, which in r²SCAN narrows the host's gap by 0.12 eV (6%). It is strong in the 5d shell of Pt, so any level or spin that involves that shell is less sure.", "The host was relaxed with its symmetry kept. On a coarser k-mesh that both codes took, VASP's gap with the supercell's PAW files differs from our DFT code's in HSE06 by −0.017 eV (−0.7%), and in DD-RSH-CAM by −0.040 eV (−1.2%).", "DD-RSH-CAM's share of exact exchange comes from the electronic permittivity in r²SCAN, and wasn't made self-consistent. Fitted to the screening in the random-phase approximation on r²SCAN's bands, its inverse range is 1.21 Å⁻¹.", "The search can still miss a lower structure. In 91 settled defects of a random sample, twelve further random starting structures at each charge that they held lowered the least energy at some Fermi level by over 0.1 eV in 11, in r²SCAN's first supercell. The median of those falls was 0.4 eV (17% of the gap), and the largest 1.9 eV. Counting unstable charges too, 27 of 424 states fell by over 0.1 eV. This record's search had one more round than was tested there, and how often that still misses a structure wasn't measured.", "At a charge of 0, the search's last stage replaced its earlier state, for a gain of under 0.5 eV. That earlier state could still be the lower in a larger supercell or a hybrid.", "To scale any error here, 0.1 eV is 3.8% of this crystal's gap in HSE06. The tests and other runs of ours that the methods' notes cite mostly used earlier builds of the programs."], "on r²SCAN": ["Aligned by the mean electrostatic potential, HSE06's valence-band top lies 0.35 eV below r²SCAN's, and its conduction-band bottom 0.17 eV above r²SCAN's, whose gap is 2.12 eV with the supercell's settings. Unless it is said below, a deep level stays put while those edges move, so its depth changes by that edge's shift.", "With r²SCAN, VASP also relaxed the states that are stable or nearly so in a larger supercell, of 96 atoms whose images lie 14.1 Å apart, and corrected them likewise. That changed their energies by −0.02 eV at +2, 0.00 eV at +1 and +0.05 eV at 0. The results include those changes, while the structures and the relaxation that follows a capture are the first cell's. Any other charge takes the change of the nearest one that was repeated. Counting from the valence-band top, the first cell alone gave (+2/+1) at 0.30 eV; (+1/0) at 0.67 eV.", "At a charge of +2, it has 4 Se at 2.60 to 2.65 Å, 3 Zn at 2.68 to 2.71 Å and 1 Mg at 2.72 Å. At a charge of +1, with one unpaired electron and 75% of the atoms' spin on one Pt and one Se, it has 3 Se at 2.36 to 2.59 Å, 2 Zn at 2.53 Å and 1 Mg at 2.87 Å. At a charge of 0, it has 2 Zn at 2.35 to 2.77 Å, 2 Se at 2.44 Å and 1 Mg at 2.88 Å.", "These energies put the crystal 14 meV per atom above its competing phases of other formulas, which is within the functional's error, so it is taken as level with them, which narrows the chemical potentials' range or fixes them. From its element at 0 K, whatever else that would form, it costs 0.18 eV less.", "At a charge of +1 the defect can capture an electron from the conduction-band bottom, which frees 1.92 eV. Its luminescence isn't settled, since in one parabola the forces would account for under half of the relaxation within the cell (as where a bond forms or breaks, or more rarely where one k-point sets the two states' unlike orientations apart in energy). The atoms then move, by 9.3 amu^½ Å in mass-weighted distance. Any error in HSE06's gap passes into these energies.", "At a charge of −4 at least one starting structure didn't settle, or moved atoms too far out for this cell, and is left out. Where Pt has a partly filled d or f shell, its levels are less sure, since r²SCAN misplaces such a shell. The spin isn't settled, since in the first supercell, with two unpaired electrons the charge of +2 lies only about 0.13 eV higher than with none.", "With the Fermi level at the valence-band top, the formation energy is 2.27 eV at a charge of +4, 12.76 eV at −3 and 16.70 eV at −4. By these runs those charges are never stable, and in a larger cell the defect may not keep them.", "At a charge of +3, where it isn't stable, the last carriers may be the band's own, which only so small a cell holds near the defect. The size correction reaches 2.2 eV in the first supercell, so the energy at a charge of +3 is less sure. The level (+2/+1) lies inside r²SCAN's own valence band, and would leave the gap if it moved with that edge to HSE06's. HSE06 often makes so wide a gap too narrow, by a few tenths of an eV or, in the widest, by over 2 eV, so levels may lie further from one edge or both than is given, and one just inside the true gap may be missed. The edges' error also passes into the formation energies of charged states, and of those with a shallow or localised carrier.", "The chemical potentials rest on energies at 0 K in r²SCAN, by our DFT code, of the elements, the host and any competing phases, each relaxed within its symmetry and searched for lower magnetic states in small cells. Those phases were picked from lists of known and predicted crystals by earlier calculations and learned potentials' estimates, so one may have been missed. Unmeasured cells that seem to be only the host with a little of the guest weren't counted."], "on HSE06": ["Our DFT code then relaxed the perfect cell and ten of the defect's structures in HSE06, on the same lattice. The perfect cell's atoms hardly moved. The valence-band top and the gap of 2.64 eV are HSE06's by our DFT code for the crystal's own cell, whose atoms were relaxed likewise, but on a k-mesh and with its symmetry kept. That hardly changed the gap.", "At each structure's end our DFT code searched for a lower electronic state, with the net spin free. The atoms were held in that search, so it can miss a state that is lower only once they have moved. For the states that count it found none more than 0.03 eV lower.", "With r²SCAN, VASP also relaxed the states that are stable or nearly so in a larger supercell, of 96 atoms whose images lie 14.1 Å apart, and corrected them likewise. That changed their energies by −0.02 eV at +2, 0.00 eV at +1 and +0.05 eV at 0. HSE06 wasn't run in that cell, and its energies at those charges are given the same changes. Any other charge takes the change of the nearest one that was repeated.", "As the Fermi level rises through the gap, the defect's charge goes from +2 to +1, then 0. (+2/+1) lies 0.43 eV above the valence-band top and 2.21 eV below the conduction-band bottom. (+1/0) lies 0.74 eV above the valence-band top and 1.90 eV below the conduction-band bottom. No negative state was found to be stable in the gap.", "Counting from the valence-band top, the study from r²SCAN's energies, in the same gap, has (+2/+1) at 0.33 eV; (+1/0) at 0.72 eV.", "At a charge of +2, it has 4 Se at 2.57 to 2.62 Å, 3 Zn at 2.70 to 2.73 Å and 1 Mg at 2.74 Å. At a charge of +1, with one unpaired electron and 71% of the atoms' spin on one Pt and one Se, it has 3 Se at 2.33 to 2.56 Å and 2 Zn at 2.54 Å. At a charge of 0, it has 2 Zn at 2.37 to 2.81 Å, 2 Se at 2.40 Å and 1 Mg at 2.89 Å.", "The defect's own relaxation in HSE06 gained 0.06 eV at +4, 0.03 eV at +3, 0.02 eV at +2, 0.01 eV at +1, 0.02 eV at 0, 0.01 eV at −1, 0.01 eV at −2, 0.01 eV at −3 and 0.02 eV at −4.", "At a charge of +1 the defect can capture an electron from the conduction-band bottom, which frees 1.90 eV. Its luminescence isn't settled, since in one parabola the forces would account for under half of the relaxation within the cell (as where a bond forms or breaks, or more rarely where one k-point sets the two states' unlike orientations apart in energy). The atoms then move, by 9.3 amu^½ Å in mass-weighted distance. Any error in HSE06's gap passes into these energies.", "At a charge of −4 at least one starting structure didn't settle, or moved atoms too far out for this cell, and is left out. Where Pt has a partly filled d or f shell, its levels are less sure, since its starting structures and spins come from semilocal functionals, and a hybrid too can misplace such a shell.", "HSE06 often makes so wide a gap too narrow, by a few tenths of an eV or, in the widest, by over 2 eV, so levels may lie further from one edge or both than is given, and one just inside the true gap may be missed.", "The search can miss holes that are trapped on separate anions, and the hybrid was given a further start for them only where its notes say so, on one choice of atoms. So a state with several holes may lie lower than any here, by some tenths of an eV or more, which would move or add levels on the valence band's side."], "on DD-RSH-CAM": ["Our DFT code then relaxed the perfect cell and ten of the defect's structures in DD-RSH-CAM, on the same lattice. The perfect cell's atoms moved by up to 0.02 Å, which gained 0.03 eV, and the defect's structures were given the same moves beforehand. The valence-band top and the gap of 3.37 eV are DD-RSH-CAM's by our DFT code for the crystal's own cell, whose atoms were relaxed likewise, but on a k-mesh and with its symmetry kept. That widened the gap by 0.01 eV. DD-RSH-CAM's share of exact exchange falls from 100% at short range to 17% at long range, which is the inverse of the crystal's electronic permittivity, and is half way between at 0.4 Å.", "At each structure's end our DFT code searched for a lower electronic state, with the net spin free. The atoms were held in that search, so it can miss a state that is lower only once they have moved. For the states that count it found none more than 0.03 eV lower.", "With r²SCAN, VASP also relaxed the states that are stable or nearly so in a larger supercell, of 96 atoms whose images lie 14.1 Å apart, and corrected them likewise. That changed their energies by −0.02 eV at +2, 0.00 eV at +1 and +0.05 eV at 0. DD-RSH-CAM wasn't run in that cell, and its energies at those charges are given the same changes. Any other charge takes the change of the nearest one that was repeated.", "As the Fermi level rises through the gap, the defect's charge goes from +2 to +1, then 0. (+2/+1) lies 0.80 eV above the valence-band top and 2.58 eV below the conduction-band bottom. (+1/0) lies 1.11 eV above the valence-band top and 2.27 eV below the conduction-band bottom. No negative state was found to be stable in the gap (though the crossing (0/−1) lies only 0.40 eV inside the conduction band).", "Counting from the valence-band top, the study from r²SCAN's energies, in HSE06's gap of 2.6 eV, has (+2/+1) at 0.33 eV; (+1/0) at 0.72 eV. That puts (+2/+1) 2.31 eV and (+1/0) 1.92 eV below HSE06's conduction-band bottom.", "At a charge of +2, it has 4 Se at 2.56 to 2.60 Å, 3 Zn at 2.71 to 2.75 Å and 1 Mg at 2.74 Å. At a charge of +1, with one unpaired electron and 74% of the atoms' spin on one Pt and one Se, it has 3 Se at 2.34 to 2.56 Å and 2 Zn at 2.56 Å. At a charge of 0, it has 2 Zn at 2.36 to 2.84 Å, 2 Se at 2.41 Å and 1 Mg at 2.89 Å.", "At a charge of −2 it can rearrange, but the best such structure that was found misses being stable by 0.61 eV where it comes nearest: it has 4 Zn at 2.59 to 2.65 Å, 2 Mg at 2.63 Å and 4 Se at 2.91 Å.", "The defect's own relaxation in DD-RSH-CAM gained 0.11 eV at +4, 0.07 eV at +3, 0.05 eV at +2, 0.02 eV at +1, 0.03 eV at 0, 0.01 eV at −1, 0.01 eV at −2, 0.02 eV at −3 and 0.04 eV at −4.", "At a charge of +1 the defect can capture an electron from the conduction-band bottom, which frees 2.27 eV. Its luminescence isn't settled, since in one parabola the forces would account for under half of the relaxation within the cell (as where a bond forms or breaks, or more rarely where one k-point sets the two states' unlike orientations apart in energy). The atoms then move, by 9.2 amu^½ Å in mass-weighted distance. Any error in DD-RSH-CAM's gap passes into these energies.", "At a charge of −4 at least one starting structure didn't settle, or moved atoms too far out for this cell, and is left out. Where Pt has a partly filled d or f shell, its levels are less sure, since its starting structures and spins come from semilocal functionals, and a hybrid too can misplace such a shell.", "The search can miss holes that are trapped on separate anions, and the hybrid was given a further start for them only where its notes say so, on one choice of atoms. So a state with several holes may lie lower than any here, by some tenths of an eV or more, which would move or add levels on the valence band's side."]}, "run_times": ["HSE06 single point, with a search for lower states, in our DFT code, 2 runs (48 to 49 atoms): 203 to 210 s each on 8 vCPUs (Intel Xeon).", "HSE06 relaxation, with a search for lower states, in our DFT code, 12 runs (48 to 49 atoms): 72 to 1,170 s each on 8 vCPUs (AMD EPYC, Intel Xeon).", "HSE06 band edges of the host in our DFT code, 2 runs (8 atoms): 8 to 10 s each on 16 vCPUs (AMD EPYC).", "HSE06 relaxation of the host's own cell in our DFT code (8 atoms): 14 s on 8 vCPUs (AMD EPYC).", "DD-RSH-CAM single point, with a search for lower states, in our DFT code, 2 runs (48 to 49 atoms): 197 to 267 s each on 8 vCPUs (AMD EPYC, Intel Xeon).", "DD-RSH-CAM relaxation, with a search for lower states, in our DFT code, 12 runs (48 to 49 atoms): 170 to 840 s each on 8 vCPUs (AMD EPYC, Intel Xeon).", "DD-RSH-CAM band edges of the host in our DFT code, 2 runs (8 atoms): 12 to 16 s each on 16 vCPUs (AMD EPYC).", "DD-RSH-CAM relaxation of the host's own cell in our DFT code (8 atoms): 32 s on 8 vCPUs (Intel Xeon).", "HSE06 single point of a reference in our DFT code (1 atoms): 9 s on 8 vCPUs (AMD EPYC).", "r²SCAN single point, with a search for lower states, in our DFT code, 4 runs (48 to 49 atoms): 72 to 270 s each on 8 vCPUs (Intel Xeon).", "r²SCAN single point of a reference in our DFT code (1 atoms): 3 s on 8 vCPUs (AMD EPYC).", "G₀W₀ of the host in our DFT code (8 atoms): 9 s on 16 vCPUs (AMD EPYC).", "G₀W₀ of a doped supercell in our DFT code, 2 runs (49 atoms): 60 to 155 s each on 16 vCPUs (AMD EPYC)."]}